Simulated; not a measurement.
{"formula": "C2Br2F4", "space_group": "P2_1/c", "property": "orbital make-up of the electronic states", "method": {"name": "r²SCAN+rVV10, with Löwdin's projections of the states", "program": "our DFT code", "known_error": "In our tests on 61 crystals, our DFT code and VASP agreed within 0.05 eV on a centre and 1 point on a share nine times in ten, but another choice of orbitals often changes a share by 10 to 60% of itself, and typically moves a centre by 0.1 eV, or by 0.3 for an early metal's d and 0.7 for a metal's p."}, "notes": ["Our DFT code projects the states on free atoms' orbitals, made orthogonal by Löwdin's method, and our own script averages over energy, so counts and shares are approximate.", "A shell's centre is the mean energy of the middle 80% of its filled states, over all its element's atoms, and its marks are the means around their 10% and 90% points. Its count includes its share of the bonds, so a formally empty shell has one too.", "What a shell has below the lowest energy that is counted, as in the 2s bands of N, O and F, is left out, so its count can be short.", "Energies are from the valence-band top, and states are counted down to −12 eV. A shell may have gaps between its marks, so its centre is a mean and needn't be a level. Weight in a distant band can pull a mark far out, and the centre too.", "The shares of the highest filled and the lowest empty state are means over any states that are degenerate with them. Those within 0.3 eV can differ, since a flatter band nearby can outweigh that state.", "The rest of the states lies in shells that aren't named, such as most elements' outer s, or in no orbital, as between the atoms.", "These states are calculated without spin–orbit coupling, which would split Br 4p.", "The remaining notes are on the crystal's structure and ground state.", "In a crystal of molecules, the gap in r²SCAN+rVV10 was typically 35 to 45% narrower than by G₀W₀ in our tests."], "values": {"filled_shells": {"C 2p": {"electrons_per_atom": 1.5, "centre_eV": -6.93, "lower_mark_eV": -8.7, "upper_mark_eV": -2.0}, "Br 4p": {"electrons_per_atom": 5.0, "centre_eV": -1.02, "lower_mark_eV": -4.5, "upper_mark_eV": -0.2}, "F 2p": {"electrons_per_atom": 5.2, "centre_eV": -5.42, "lower_mark_eV": -9.0, "upper_mark_eV": -3.1}}, "shares_within_0.3_eV_of_the_valence_band_top_percent": {"Br 4p": 95, "F 2p": 3, "C 2p": 1, "the rest": 1}, "shares_within_0.3_eV_of_the_conduction_band_bottom_percent": {"Br 4p": 48, "C 2p": 23, "F 2p": 3, "the rest": 26}, "shares_of_the_highest_filled_state_percent": {"Br 4p": 95, "F 2p": 4, "C 2p": 1, "the rest": 1}, "shares_of_the_lowest_empty_state_percent": {"Br 4p": 50, "C 2p": 19, "F 2p": 2, "the rest": 29}}, "structure": {"cell": {"a": 5.874, "b": 6.131, "c": 8.331, "beta": 113.75}, "sites": [["C", "4e", 0.022, 0.1025, 0.4537], ["Br", "4e", 0.3491, 0.2239, 0.5895], ["F", "4e", 0.0036, 0.0483, 0.2936], ["F", "4e", 0.151, 0.752, 0.0621]], "relaxed_in": "r²SCAN+rVV10", "starting_structure": "a calculated one from the Materials Cloud three-dimensional crystals database, as copied in the data set Massive Atomic Diversity"}, "ground_state": {"method": "r²SCAN+rVV10", "program": "our DFT code", "energy_above_hull_meV_per_atom": 144, "magnetic_order": "none"}, "run_times": {"this_property": ["Our DFT code, r²SCAN+rVV10 single point with density of states (16 atoms, 80 k-points, 720-point k-mesh for the density of states): 34 s on 16 vCPUs (Intel Xeon)."]}}